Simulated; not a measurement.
{"formula": "Ba2AgZn3Bi4", "space_group": "P-4m2", "property": "Bader charges", "method": {"name": "r²SCAN+rVV10, with Bader's analysis of the density", "program": "our DFT code", "known_error": "In our tests on over 100 crystals, our DFT code's and VASP's mean charges of an element differed by 0.01 e in the median, and by about 0.3 e at most, in perchlorates, where our DFT code's match a calculation with all the electrons."}, "notes": ["Sites are numbered by element in the order of the structure's list, and are given only where an element's atoms differ by 0.05 e or more.", "A Bader charge is not an oxidation state: in a salt it's usually smaller, and in an alloy it also counts how the atoms share the space.", "Our own script averages the atoms' charges, and gives any maximum of the density on a bond between two like atoms of a non-metal or metalloid to those atoms.", "Electrons between the atoms, as in an electride, count as an atom's unless the density has a maximum there.", "The values leave out spin–orbit coupling."], "values": {"mean_charges_e": {"Ba": 1.31, "Ag": -0.27, "Zn": 0.05, "Bi": -0.63}, "charges_of_unlike_sites_e": {"Zn1": 0.01, "Zn2": 0.07, "Bi1": -0.56, "Bi2": -0.56, "Bi3": -0.7}, "mean_basin_volumes_Å3": {"Ba": 29.0, "Ag": 24.0, "Zn": 19.5, "Bi": 35.6}}, "structure": {"cell": {"a": 5.139, "c": 10.712}, "sites": [["Ba", "2g", 0, 0.5, 0.2398], ["Ag", "1a", 0, 0, 0], ["Zn", "1b", 0.5, 0.5, 0], ["Zn", "2g", 0, 0.5, 0.6181], ["Bi", "1c", 0.5, 0.5, 0.5], ["Bi", "1d", 0, 0, 0.5], ["Bi", "2g", 0, 0.5, 0.8714]], "relaxed_in": "r²SCAN+rVV10", "starting_structure": "a calculated one from the Alexandria database"}, "ground_state": {"method": "r²SCAN+rVV10", "program": "our DFT code", "energy_above_hull_meV_per_atom": 54, "magnetic_order": "none"}, "run_times": {"this_property": ["Our DFT code, r²SCAN+rVV10 single point with Bader charges (10 atoms, 294 k-points): 53 s on 4 vCPUs (AMD EPYC)."]}}